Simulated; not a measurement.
{"formula": "Ca2TiTaO6", "space_group": "P2_1/m", "property": "altermagnetism and spin splitting", "method": {"name": "r²SCAN+U (U = 1.4 eV on Ti)", "program": "dft", "known_error": "Its classing of a given order agreed with a second analysis for all 137 antiferromagnets in our tests, so it is as sure as the calculated order and structure."}, "notes": ["The values leave out spin–orbit coupling.", "The remaining notes are on the crystal's structure and ground state.", "r²SCAN+U can choose the wrong magnetic order, or give one to a crystal that really has none.", "A U can give moments to a compound with one d electron that really has none, as it does the metal SrVO₃, and VO₂, whose ions really pair."], "structure": {"cell": {"a": 5.478, "b": 7.697, "c": 5.656, "beta": 90.24}, "sites": [["Ca", "2e", 0.0143, 0.25, 0.4382], ["Ca", "2e", 0.4858, 0.25, 0.9547], ["Ti", "2a", 0, 0, 0], ["Ta", "2d", 0.5, 0, 0.5], ["O", "2e", 0.5974, 0.25, 0.5297], ["O", "2e", 0.9083, 0.25, 0.0253], ["O", "4f", 0.2117, 0.0489, 0.6964], ["O", "4f", 0.3058, 0.0507, 0.2136]], "relaxed_in": "r²SCAN+U (U = 1.4 eV on Ti)", "starting_structure": "a calculated one from the Materials Project"}, "values": {"is_altermagnet": false, "largest_spin_moment_within_a_sphere_μB": 0.66, "best_other_order_less_best_altermagnet_meV_per_magnetic_atom": -7.4}, "ground_state": {"method": "r²SCAN+U", "program": "dft", "energy_above_hull_meV_per_atom": 0, "magnetic_order": "antiferromagnetic"}, "notes_on_the_results": {"notes": ["In the calculated order, spins are parallel out to 3.85 Å, and opposed in all of the Ti–Ti pairs at 5.48 Å and in all at 5.66 Å. The real crystal's pattern can be another.", "It isn't an altermagnet, since a translation takes one spin's atoms to the other's, which makes the two spins' bands the same at every k-point. Of the orders that were searched, the best altermagnet lies 7.4 meV per Ti higher. That compares the best order of each sort on the structure and k-points of the search's rougher runs, and so leaves out what each gains by relaxing."]}}